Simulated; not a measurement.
{"formula": "Sr2La2Mn4O11", "space_group": "I4/mmm", "property": "electric field gradients and quadrupole couplings", "method": {"name": "r²SCAN+U (U = 1.7 eV on Mn)", "program": "dft", "known_error": "In our tests on 74 crystals, none a known magnet or with a U, 83 quadrupole couplings lay typically 10% from the measured ones, but small ones can be far off, and in four salts with nearly degenerate d orbitals Fe's Mössbauer splittings were mostly 1.6 to 3 times too large."}, "notes": ["The gradients are for atoms at rest. Vzz is the tensor's principal value of largest size. A coupling is the size of eQVzz/h, for the isotope's tabulated quadrupole moment Q (Stone, IAEA, INDC(NDS)-0833, 2021). A site's number counts its element's sites in the structure's order.", "The gradients are those of the magnetic state, whose order, uneven filling of the orbitals or slight distortion can give a site a gradient or an asymmetry that the structure's symmetry forbids. Where it makes a site's atoms differ, the largest is given. An NQR line leaves out the hyperfine field of that order, which would split it.", "The remaining notes are on the crystal's structure and ground state.", "r²SCAN+U can choose the wrong magnetic order, or give one to a crystal that really has none."], "caution": "Some of these results are doubtful; see the notes after them.", "structure": {"cell": {"a": 5.562, "c": 15.217}, "sites": [["Sr", "4c", 0, 0.5, 0], ["La", "4d", 0, 0.5, 0.25], ["Mn", "4e", 0, 0, 0.1204], ["Mn", "4e", 0, 0, 0.373], ["O", "2a", 0, 0, 0], ["O", "4e", 0, 0, 0.2421], ["O", "16m", 0.2415, 0.2415, 0.3756]], "relaxed_in": "r²SCAN+U (U = 1.7 eV on Mn)", "starting_structure": "a calculated one from the Alexandria database"}, "values": {"sites": {"Sr": {"Vzz_1e21_V_per_m2": 6.31, "asymmetry": 0.13, "isotope": "87Sr", "quadrupole_coupling_size_MHz": 46.5, "highest_NQR_line_MHz": 7.75}, "La": {"Vzz_1e21_V_per_m2": -1.82, "asymmetry": 0.0, "isotope": "139La", "quadrupole_coupling_size_MHz": 9.05, "highest_NQR_line_MHz": 1.94}, "Mn1": {"Vzz_1e21_V_per_m2": 0.88, "asymmetry": 0.0, "Vzz_axis": "along c (towards a neighbouring O)", "isotope": "55Mn", "quadrupole_coupling_size_MHz": 7.03, "highest_NQR_line_MHz": 2.11}, "Mn2": {"Vzz_1e21_V_per_m2": 4.31, "asymmetry": 0.0, "Vzz_axis": "along c (towards a neighbouring O)", "isotope": "55Mn", "quadrupole_coupling_size_MHz": 34.4, "highest_NQR_line_MHz": 10.3}, "O1": {"Vzz_1e21_V_per_m2": 6.51, "asymmetry": 0.0, "isotope": "17O", "quadrupole_coupling_size_MHz": 4.03, "highest_NQR_line_MHz": 1.21}, "O2": {"Vzz_1e21_V_per_m2": 5.69, "asymmetry": 0.0, "isotope": "17O", "quadrupole_coupling_size_MHz": 3.52, "highest_NQR_line_MHz": 1.06}, "O3": {"Vzz_1e21_V_per_m2": 6.08, "asymmetry": 0.33, "isotope": "17O", "quadrupole_coupling_size_MHz": 3.76, "highest_NQR_line_MHz": 1.1}}}, "ground_state": {"method": "r²SCAN+U", "program": "dft", "energy_above_hull_meV_per_atom": 46, "magnetic_order": "antiferromagnetic"}, "notes_on_the_results": {"notes": ["By Löwdin's projections, Mn1's d orbitals hold 5.05 electrons, and dxy + dx²−y² − (dxz + dyz)/2 − dz² is +0.32, with z along the axis of Vzz; Mn2's d orbitals hold 5.11 electrons, and dxy + dx²−y² − (dxz + dyz)/2 − dz² is −0.23, with z along the axis of Vzz. These counts move charge from anions to cations, so they compare only between sites with like neighbours, and to about 0.03 electron. A positive imbalance makes Vzz more positive, but uneven p orbitals, which aren't counted, often outweigh it.", "At Sr, La, O1, O2 and O3, a coarser mesh of k-points may change the gradient by up to a quarter, or by 0.04 × 10²¹ V/m² where it is small.", "The remaining notes are on the crystal's structure and ground state.", "The Mn ions lie on a symmetry axis and, by a rough count from the net moment, may have their d level partly filled, and no run started from a Jahn–Teller distortion that alternates from ion to ion. So r²SCAN+U could have missed a gap that needs such a distortion, or an order of the orbitals or charges.", "The electrons with a U may settle in several states, and this is the lowest that a search found in this cell.", "The crystal comes out as a metal with its U, which suits insulators: a U favours moments, and an order of charges or orbitals that would open a gap can be missed."]}, "run_times": {"this_property": ["r²SCAN+U single point with electric field gradients, 2 runs (38 atoms, spin-polarised): 93 s (128 k-points) and 2.9 min (256 k-points) on 16 vCPUs (Intel Xeon).", "r²SCAN+U single point (38 atoms, 200 k-points, spin-polarised): 3.4 min on 16 vCPUs (Intel Xeon).", "Together these used 2.1 vCPU-hours."]}}